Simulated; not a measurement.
{"material": "amorphous La₀.₈Nb₀.₂O₁.₇ on monolayer WS₂", "family": "amorphous insulators on monolayer channels", "design": {"channel": "WS2", "host": "La", "guest": "Nb", "share": 0.2, "nitrogen": 0}, "what": "one cell of amorphous La₀.₈Nb₀.₂O₁.₇", "formula": "La27Nb7O58", "method": "Quenched from the melt with the learned potential PET-MAD, which also gave the vibrations, and relaxed with its cell in r²SCAN (our DFT code). The gap with vibrations is from one snapshot, so its difference from the gap at rest is noisy. A gap is at Γ. It passes over one filled level for every 20 anions, and up to as many empty ones that are spread over fewer than ten atoms. The optical permittivity is from r²SCAN in VASP.", "check_against_measurements": {"summary": "This method failed its check, against 20 barriers for holes by photoemission on MoS₂ and WS₂ of one or more layers. A change of insulator was 1.31 eV off (root mean square), where 0.5 was allowed and predicting no change gives 1.28. The values were 1.0 eV off, and the worst, one each of TiO₂ and ZnO, 2.5 eV. Three changes of channel on silica were 0.95 eV off, against 0.57. Six conduction edges by internal photoemission were from 0.4 eV too low to 1.4 eV too high. These figures are from before hydrogen was tethered to the anions in the melt. The channel's gap, which the barrier for electrons subtracts, is unchecked, as are the density, the permittivity and the bonds.", "properties": {}}, "caveats": ["By our own rule, a cell is partly crystallised if its cations' strongest Bragg peak is over half a perfect crystal's. Glassy ones have 0.15 to 0.4 of it, and some lie between.", "The hybrid's gaps of these glasses can miss those of real films by about 2 eV either way. Silica's is 9.9 eV against a measured 8.9 (Afanas'ev and Stesmans, 2000)."], "quench_ps": 14.7, "partly_crystallised": true, "density_g_cm3": 5.81, "optical_permittivity_zz": 4.292, "gap_ev": {"r2scan": 3.776, "hse06": 4.822, "dielectric_dependent_pbe0": 5.433, "dielectric_dependent_pbe0_with_vibrations": 5.14}, "cations": {"La": {"anions_around": 6.741, "median_bond_angstrom": 2.489}, "Nb": {"anions_around": 5.714, "median_bond_angstrom": 1.981}}, "largest_force_left_ev_angstrom": 0.049, "structure_from_learned_potential": {"lattice_angstrom": [[11.506, 0.0, 0.0], [0.0, 11.506, 0.0], [0.0, 0.0, 11.506]], "sites_fractional": [["O", 0.1763, 0.324, 0.4886], ["O", 0.4215, 0.7969, 0.0197], ["O", 0.1524, 0.2768, 0.2607], ["La", 0.5398, 0.8552, 0.8484], ["O", 0.9134, 0.3282, 0.4825], ["La", 0.0328, 0.1504, 0.1317], ["La", 0.4863, 0.4862, 0.3794], ["La", 0.3486, 0.9721, 0.102], ["O", 0.5541, 0.972, 0.5238], ["O", 0.6342, 0.2546, 0.8332], ["O", 0.8832, 0.5308, 0.2658], ["O", 0.4019, 0.5214, 0.7545], ["O", 0.9456, 0.0396, 0.5812], ["La", 0.5491, 0.6249, 0.6417], ["La", 0.7504, 0.3918, 0.6236], ["O", 0.3714, 0.1023, 0.268], ["O", 0.1707, 0.3211, 0.7506], ["O", 0.5642, 0.6938, 0.4331], ["O", 0.1857, 0.0553, 0.0513], ["La", 0.7972, 0.1311, 0.8568], ["La", 0.7992, 0.1962, 0.3778], ["O", 0.6845, 0.6375, 0.1521], ["O", 0.3591, 0.4791, 0.9862], ["O", 0.7856, 0.5773, 0.5413], ["O", 0.1243, 0.2949, 0.0052], ["O", 0.0781, 0.6136, 0.5007], ["O", 0.6149, 0.086, 0.0183], ["Nb", 0.2089, 0.7181, 0.3166], ["O", 0.4132, 0.2253, 0.7708], ["O", 0.2929, 0.8058, 0.216], ["La", 0.2204, 0.1608, 0.87], ["O", 0.926, 0.4417, 0.719], ["O", 0.8753, 0.0343, 0.0134], ["O", 0.9195, 0.8247, 0.0971], ["O", 0.2728, 0.8, 0.4447], ["La", 0.9504, 0.639, 0.6576], ["Nb", 0.7842, 0.4228, 0.1658], ["O", 0.6661, 0.7759, 0.7087], ["O", 0.4354, 0.6069, 0.2083], ["O", 0.9871, 0.1477, 0.798], ["La", 0.3241, 0.3823, 0.6266], ["Nb", 0.5145, 0.1419, 0.8924], ["O", 0.063, 0.7745, 0.2925], ["O", 0.0556, 0.9092, 0.876], ["La", 0.7576, 0.6708, 0.3709], ["La", 0.531, 0.161, 0.6024], ["Nb", 0.0306, 0.9721, 0.7225], ["O", 0.7312, 0.8371, 0.9606], ["O", 0.7273, 0.1755, 0.5735], ["Nb", 0.9002, 0.8633, 0.9381], ["La", 0.055, 0.4405, 0.8753], ["La", 0.7449, 0.614, 0.9288], ["O", 0.8794, 0.4951, 0.0344], ["La", 0.7381, 0.9336, 0.6037], ["La", 0.2523, 0.4118, 0.1285], ["La", 0.7441, 0.9631, 0.158], ["O", 0.6784, 0.3817, 0.297], ["O", 0.9214, 0.7077, 0.8812], ["La", 0.5178, 0.421, 0.8893], ["O", 0.6597, 0.3945, 0.0621], ["La", 0.041, 0.2337, 0.6159], ["La", 0.0502, 0.4464, 0.3914], ["O", 0.1654, 0.0834, 0.404], ["Nb", 0.5293, 0.698, 0.1194], ["La", 0.2415, 0.6953, 0.6181], ["La", 0.0125, 0.9355, 0.4194], ["La", 0.5393, 0.2345, 0.1844], ["O", 0.3492, 0.5565, 0.5075], ["O", 0.4304, 0.2352, 0.0064], ["O", 0.6058, 0.0385, 0.774], ["La", 0.3046, 0.6437, 0.9023], ["O", 0.1411, 0.5687, 0.0171], ["O", 0.1659, 0.0546, 0.6937], ["La", 0.998, 0.6406, 0.1249], ["O", 0.8665, 0.2866, 0.1813], ["O", 0.4027, 0.7566, 0.7358], ["O", 0.5472, 0.635, 0.9602], ["O", 0.5488, 0.4, 0.5606], ["La", 0.4682, 0.8703, 0.3882], ["O", 0.4, 0.0193, 0.9004], ["O", 0.8566, 0.9462, 0.7822], ["O", 0.8234, 0.8464, 0.436], ["O", 0.3876, 0.3422, 0.275], ["O", 0.654, 0.0993, 0.2748], ["O", 0.0516, 0.8344, 0.6321], ["O", 0.5634, 0.8436, 0.2037], ["Nb", 0.2681, 0.1996, 0.3638], ["O", 0.1757, 0.5652, 0.2615], ["O", 0.9123, 0.0519, 0.2827], ["O", 0.6679, 0.5139, 0.7738], ["O", 0.139, 0.5996, 0.762], ["O", 0.3745, 0.2177, 0.49]]}, "structure_after_r2scan": {"lattice_angstrom": [[11.51, -0.144, 0.43], [-0.144, 11.536, -0.483], [0.43, -0.483, 11.507]], "sites_fractional": [["O", 0.1695, 0.3432, 0.4883], ["O", 0.3907, 0.7723, 0.0594], ["O", 0.1477, 0.3022, 0.26], ["La", 0.5483, 0.8649, 0.8777], ["O", 0.9143, 0.3002, 0.4797], ["La", 0.0156, 0.1763, 0.1464], ["La", 0.4995, 0.4682, 0.3929], ["La", 0.2939, 0.9531, 0.1349], ["O", 0.5384, 0.9593, 0.5223], ["O", 0.6108, 0.2558, 0.8091], ["O", 0.8597, 0.5753, 0.2293], ["O", 0.4278, 0.4858, 0.7902], ["O", 0.9496, 0.9961, 0.5649], ["La", 0.5696, 0.6142, 0.6701], ["La", 0.7775, 0.3545, 0.6547], ["O", 0.3537, 0.1191, 0.2536], ["O", 0.1634, 0.2916, 0.754], ["O", 0.6036, 0.6612, 0.4621], ["O", 0.1584, 0.0507, 0.0737], ["La", 0.7685, 0.1374, 0.8857], ["La", 0.7577, 0.2391, 0.3723], ["O", 0.6496, 0.5603, 0.0945], ["O", 0.4063, 0.5312, 0.0479], ["O", 0.8781, 0.5578, 0.5209], ["O", 0.1204, 0.2799, 0.0016], ["O", 0.1387, 0.6121, 0.486], ["O", 0.5859, 0.0902, 0.0021], ["Nb", 0.1631, 0.7073, 0.3519], ["O", 0.3888, 0.1722, 0.7527], ["O", 0.1585, 0.8237, 0.2349], ["La", 0.2054, 0.1242, 0.8738], ["O", 0.9732, 0.4352, 0.694], ["O", 0.8802, 0.0569, 0.0247], ["O", 0.9387, 0.8534, 0.111], ["O", 0.2966, 0.7823, 0.4175], ["La", 0.9952, 0.6208, 0.6688], ["Nb", 0.7777, 0.4358, 0.1414], ["O", 0.6722, 0.7831, 0.7167], ["O", 0.4523, 0.6283, 0.2639], ["O", 0.8988, 0.2336, 0.773], ["La", 0.2978, 0.4024, 0.6511], ["Nb", 0.4885, 0.1412, 0.8724], ["O", 0.0062, 0.7547, 0.3916], ["O", 0.0634, 0.9517, 0.8697], ["La", 0.8019, 0.6759, 0.4003], ["La", 0.5156, 0.1566, 0.5766], ["Nb", 0.0222, 0.9488, 0.701], ["O", 0.753, 0.8594, 0.9717], ["O", 0.7157, 0.1483, 0.5609], ["Nb", 0.9206, 0.8955, 0.956], ["La", 0.0284, 0.3973, 0.8772], ["La", 0.7612, 0.6476, 0.9252], ["O", 0.8809, 0.5079, 0.0093], ["La", 0.7266, 0.95, 0.5998], ["La", 0.2526, 0.4088, 0.115], ["La", 0.7413, 0.9563, 0.1898], ["O", 0.6545, 0.3853, 0.2568], ["O", 0.9516, 0.7335, 0.8934], ["La", 0.5559, 0.4285, 0.9216], ["O", 0.7223, 0.3238, 0.0269], ["La", 0.0447, 0.2156, 0.5983], ["La", 0.0287, 0.4414, 0.3947], ["O", 0.1489, 0.114, 0.3956], ["Nb", 0.5053, 0.6671, 0.1149], ["La", 0.2832, 0.7216, 0.6142], ["La", 0.9985, 0.9543, 0.3603], ["La", 0.524, 0.2192, 0.166], ["O", 0.3954, 0.5585, 0.5558], ["O", 0.4257, 0.2663, 0.9881], ["O", 0.596, 0.0323, 0.7707], ["La", 0.3169, 0.6302, 0.9002], ["O", 0.1474, 0.5394, 0.9965], ["O", 0.1393, 0.0599, 0.6857], ["La", 0.0122, 0.6546, 0.1067], ["O", 0.885, 0.3429, 0.2107], ["O", 0.415, 0.7488, 0.759], ["O", 0.5602, 0.6678, 0.9335], ["O", 0.6186, 0.3681, 0.5201], ["La", 0.5115, 0.8104, 0.3862], ["O", 0.3796, 0.0166, 0.9225], ["O", 0.8675, 0.9535, 0.7843], ["O", 0.7759, 0.8751, 0.3824], ["O", 0.3736, 0.3514, 0.2663], ["O", 0.6323, 0.1093, 0.2726], ["O", 0.0881, 0.8092, 0.649], ["O", 0.5849, 0.8061, 0.1862], ["Nb", 0.2624, 0.2335, 0.3592], ["O", 0.1456, 0.5732, 0.2459], ["O", 0.8857, 0.0825, 0.2819], ["O", 0.7045, 0.5121, 0.7783], ["O", 0.1932, 0.5834, 0.7332], ["O", 0.3768, 0.259, 0.4767]]}, "run_times": ["r²SCAN and HSE06 on the channel in our DFT code, 2 runs (3 to 12 atoms): 22 to 28 s each on 16 vCPUs (AMD EPYC, Intel Xeon).", "melt, quench and vibrations of the glass with PET-MAD, 6 runs (92 atoms): 1,123 to 1,785 s each on 4 vCPUs (AMD EPYC, Intel Xeon).", "r²SCAN relaxation of the glass in our DFT code, 6 runs (92 atoms): 192 to 1,268 s each on 16 vCPUs (AMD EPYC, Intel Xeon).", "levels of the glass in our DFT code, once with HSE06 and twice with dielectric-dependent PBE0, 6 runs (92 atoms): 231 to 415 s each on 16 vCPUs (AMD EPYC, Intel Xeon).", "melt and quench of the film with PET-MAD, 16 runs (120 atoms): 794 to 2,094 s each on 4 vCPUs (AMD EPYC, Intel Xeon).", "relaxation of the sheet on the film with PET-MAD and D3, 16 runs (156 atoms): 284 to 570 s each on 4 vCPUs (AMD EPYC, Intel Xeon).", "r²SCAN+rVV10 relaxation of the stack in our DFT code, 16 runs (156 atoms): 83 to 172 s each on 16 vCPUs (AMD EPYC, Intel Xeon)."]}